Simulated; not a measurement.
{"material": "Ir on ZnO(10-10)", "family": "contacts to zinc oxide and gallium oxide", "design": {"semiconductor": "ZnO", "face": "(10-10)", "contact": "Ir"}, "name": "Ir on ZnO(10-10)", "semiconductor": "ZnO", "semiconductor_face": "(10-10)", "contact": "Ir", "contact_structure": "fcc", "contact_space_group": "Fm-3m", "spin": "none, so any magnetic order is left out", "terminating_element": null, "segregated_element": null, "method": "Periodic cells of alternating semiconductor and contact, each with two interfaces and its own orientation of the contact, which takes the strain. The learned potential PET-MAD chose each cell's endings and arrangement. Our DFT code then relaxed all but the semiconductor's middle in r²SCAN (PAW, 480 eV). A barrier joins r²SCAN's Fermi level to the bulk's HSE06 band edges through the electrostatic potential in that middle, with spin–orbit coupling in the valence edge. It and the interface energy are means of the cell's two interfaces. The interface energy is against the bulk semiconductor and the strained contact, whose strain energy is the learned potential's, at the chemical potentials given, which are in the middle of any range that is left free, and against the pure element for any added atoms. That with no reservoir has each cell at the potentials that favour it least, of those that the two crystals allow. A relaxation has settled once its forces are under 0.12 eV/Å and the next step promises under 0.03 eV, or once they are under 0.35 eV/Å and two steps have gained under 0.03 eV.", "check_against_measurements": {"summary": "This method failed its comparison with measurements on such contacts. Against published electron barriers of 28 contacts on ZnO and β-Ga₂O₃, it was 0.57 eV off (root mean square), and 0.28 eV too low on average. The difference between two contacts was 0.75 eV off, which is worse than the 0.25 eV of predicting none, as it makes barriers vary with the metal far more than measured ones do. Compounds and interface energies are unchecked. That comparison came before the search was made to favour stoichiometric faces, and a rerun of most of its cases was still worse than predicting none. The calculated gaps of ZnO and β-Ga₂O₃ are only 2.50 and 4.19 eV, against a measured 3.35 (as quoted in Allen's thesis, University of Canterbury, 2008) and 4.88 (as quoted by Mock et al., Physical Review B 96, 245205, 2017), so hole barriers are probably too low. So these values are this method's, and aren't known to be a real contact's.", "properties": {}}, "notes": ["every interface is clean and at 0 K; the search lets the outer 3 to 4 Å of each crystal mix, which for a reactive metal can take up most or all of the contact, as that may be only 11 Å thick", "the search is short and can miss the lowest arrangement, and the barriers have no image lowering or band bending", "the k-mesh is shifted to leave out the zone's centre, so states at a band's very edge aren't sampled; a negative barrier means that the Fermi level lies in the band, and its size is rough", "VASP supplied the band edges' small steps from the k-mesh to the true extrema, and the spin–orbit shift", "in choosing the cells, any more or less O than a stoichiometric face has was priced at whichever end of the semiconductor's range of chemical potentials favours it least"], "caution": "Some of these results are doubtful; see the notes after them.", "electron_barrier_eV": 0.44, "hole_barrier_eV": 2.06, "hse06_band_gap_eV": 2.5, "interface_energy_J_per_m2": 2.54, "interface_energy_with_no_reservoir_J_per_m2": 2.54, "values_are": "means over the cells", "cells_without_a_result": 0, "barrier_standard_error_eV": 0.16, "barrier_standard_error_is": "from the 0.27 eV by which such a contact's cells usually scatter", "chemical_potentials_against_the_elements_eV": {"Zn": -1.64, "O": -1.64, "Ir": 0.0}, "cells": [{"contact_face": "(311)", "contact_strains_percent": [3.2, 0.4], "area_angstrom2": 50.8, "formula": "Ir45O48Zn48", "electron_barrier_eV": 0.42, "hole_barrier_eV": 2.08, "interface_energy_J_per_m2": 2.75, "rough_electron_barriers_at_the_semiconductors_upper_and_lower_faces_from_the_field_in_its_middle_eV": [0.56, 0.27], "k_mesh": [4, 4, 1], "largest_force_eV_per_angstrom": 0.054, "relaxation_settled": true, "thickest_mixed_layer_angstrom": 0.0, "contact_atoms": 45, "contact_atoms_over_3.6_angstrom_from_the_semiconductors": 29, "structure_from_the_learned_potential": {"lattice_angstrom": [[3.239, 5.226, 0.0], [-6.478, 5.226, 0.0], [-2.579, -1.733, 36.018]], "species": ["Ir", "Ir", "Ir", "Ir", "Ir", "Ir", "Ir", "Ir", "Ir", "Ir", "Ir", "Ir", "Ir", "Zn", "Zn", "O", "O", "Zn", "O", "Zn", "O", "O", "O", "Zn", "Zn", "O", "Zn", "Zn", "Zn", "O", "O", "O", "O", "O", "Zn", "Zn", "Zn", "Zn", "O", "Zn", "O", "Zn", "O", "Zn", "O", "Zn", "O", "Zn", "O", "Zn", "O", "Zn", "O", "Zn", "O", "Zn", "O", "Zn", "O", "Zn", "O", "Zn", "O", "Zn", "O", "Zn", "O", "Zn", "O", "Zn", "O", "Zn", "O", "Zn", "O", "Zn", "O", "Zn", "O", "Zn", "O", "Zn", "O", "Zn", "O", "Zn", "Zn", "Zn", "O", "O", "O", "O", "Zn", "O", "Zn", "Zn", "O", "Zn", "O", "Zn", "O", "O", "Zn", "Zn", "O", "O", "O", "Zn", "Zn", "Ir", "Ir", "Ir", "Ir", "Ir", "Ir", "Ir", "Ir", "Ir", "Ir", "Ir", "Ir", "Ir", "Ir", "Ir", "Ir", "Ir", "Ir", "Ir", "Ir", "Ir", "Ir", "Ir", "Ir", "Ir", "Ir", "Ir", "Ir", "Ir", "Ir", "Ir", "Ir"], "cartesian_positions_angstrom": [[-0.004, 2.086, -14.726], [-1.574, 7.319, -14.717], [-0.703, 4.643, -14.691], [-5.652, 4.675, -14.673], [1.702, 3.991, -13.571], [-3.249, 3.933, -13.511], [-3.992, 6.53, -13.518], [0.821, 6.556, -13.503], [-1.689, 5.8, -12.612], [0.031, 0.686, -12.491], [-0.928, 3.233, -12.437], [-2.423, 8.432, -12.419], [1.469, 2.578, -11.524], [1.67, 5.4, -10.435], [-4.896, 5.336, -10.384], [-1.708, 8.554, -10.387], [-1.578, 3.259, -10.332], [-1.573, 5.245, -10.201], [1.611, 3.434, -9.791], [-0.037, 7.892, -9.522], [0.066, 5.92, -9.385], [-3.253, 5.836, -9.351], [-0.005, 0.634, -9.251], [-3.139, 7.807, -9.252], [-0.128, 2.578, -9.189], [-3.25, 3.22, -7.59], [0.03, 5.255, -7.497], [-3.254, 5.199, -7.457], [-3.244, 10.415, -7.411], [-3.209, 8.443, -7.413], [-0.032, 3.28, -7.39], [-1.614, 5.84, -6.569], [-4.851, 5.852, -6.53], [1.615, 5.873, -6.527], [-1.672, 2.626, -6.527], [-4.865, 7.834, -6.521], [-1.572, 7.818, -6.53], [-1.617, 5.237, -4.675], [-1.629, 3.255, -4.672], [-4.857, 5.227, -4.654], [-1.612, 8.47, -4.681], [1.617, 5.231, -4.658], [1.62, 3.253, -4.664], [-3.239, 2.62, -3.74], [0.0, 5.866, -3.74], [-3.239, 7.846, -3.74], [-3.239, 5.866, -3.74], [0.0, 2.62, -3.74], [0.0, 0.64, -3.74], [0.0, 5.233, -1.87], [0.0, 3.253, -1.87], [-3.239, 5.233, -1.87], [-3.239, 3.253, -1.87], [0.0, 0.008, -1.87], [-3.239, 8.479, -1.87], [-1.619, 2.62, -0.935], [1.619, 5.866, -0.935], [-1.619, 7.846, -0.935], [-1.619, 5.866, -0.935], [1.619, 2.62, -0.935], [-4.858, 5.866, -0.935], [1.619, 5.233, 0.935], [1.619, 3.253, 0.935], [-1.619, 5.233, 0.935], [-1.619, 3.253, 0.935], [-4.858, 5.233, 0.935], [-1.619, 8.479, 0.935], [0.0, 2.62, 1.87], [0.0, 0.64, 1.87], [-3.239, 2.62, 1.87], [0.0, 5.866, 1.87], [-3.239, 7.846, 1.87], [-3.239, 5.866, 1.87], [0.0, 0.008, 3.74], [-3.239, 8.479, 3.74], [0.0, 5.233, 3.74], [0.0, 3.253, 3.74], [-3.239, 5.233, 3.74], [-3.239, 3.253, 3.74], [1.621, 2.624, 4.664], [-4.859, 5.871, 4.657], [-1.617, 2.621, 4.668], [1.614, 5.865, 4.676], [-1.623, 7.84, 4.657], [-1.613, 5.859, 4.677], [-4.861, 5.24, 6.521], [-1.596, 5.224, 6.543], [1.599, 5.241, 6.546], [-1.633, 8.485, 6.522], [1.633, 3.263, 6.53], [-1.613, 3.241, 6.551], [-3.225, 5.869, 7.42], [-0.026, 7.829, 7.413], [-0.012, 0.651, 7.439], [0.034, 2.622, 7.451], [-3.238, 7.841, 7.469], [-0.001, 5.853, 7.548], [-3.173, 10.439, 9.295], [-3.29, 3.287, 9.277], [-3.281, 5.283, 9.296], [0.057, 3.289, 9.328], [-3.237, 8.488, 9.332], [-0.02, 5.245, 9.445], [-1.638, 2.647, 10.026], [-4.86, 5.929, 10.126], [-1.677, 5.965, 10.246], [1.681, 5.898, 10.253], [-1.587, 8.007, 10.37], [-4.873, 7.827, 10.403], [-0.906, 0.791, 12.215], [-2.373, 6.0, 12.22], [-3.285, 8.62, 12.292], [-1.581, 3.438, 12.372], [0.737, 2.672, 13.171], [-0.862, 7.945, 13.186], [-4.984, 5.316, 13.217], [-0.058, 5.316, 13.259], [-3.353, 7.174, 14.395], [2.28, 4.588, 14.421], [-2.618, 4.617, 14.43], [-1.74, 1.96, 14.456], [-0.907, 6.508, 15.568], [-1.731, 9.113, 15.56], [0.712, 1.27, 15.572], [-0.098, 3.879, 15.574], [-2.525, 3.175, 16.715], [-3.346, 5.79, 16.708], [-4.158, 8.396, 16.713], [1.522, 5.78, 16.712], [-0.922, 5.086, 17.834], [-1.732, 7.681, 17.838], [-5.78, 5.061, 17.866], [-0.122, 2.459, 17.861], [0.684, 6.968, 19.031], [-3.364, 4.349, 19.046], [-4.176, 6.969, 19.033], [1.492, 4.344, 19.044], [-0.93, 3.651, 20.15], [-1.754, 6.254, 20.155], [-2.557, 8.85, 20.15], [-0.13, 1.014, 20.152]]}, "structure_relaxed_in_r2scan": {"lattice_angstrom": [[3.239, 5.226, 0.0], [-6.478, 5.226, 0.0], [-2.593, -1.722, 35.994]], "species": ["Ir", "Ir", "Ir", "Ir", "Ir", "Ir", "Ir", "Ir", "Ir", "Ir", "Ir", "Ir", "Ir", "Zn", "Zn", "O", "O", "Zn", "O", "Zn", "O", "O", "O", "Zn", "Zn", "O", "Zn", "Zn", "Zn", "O", "O", "O", "O", "O", "Zn", "Zn", "Zn", "Zn", "O", "Zn", "O", "Zn", "O", "Zn", "O", "Zn", "O", "Zn", "O", "Zn", "O", "Zn", "O", "Zn", "O", "Zn", "O", "Zn", "O", "Zn", "O", "Zn", "O", "Zn", "O", "Zn", "O", "Zn", "O", "Zn", "O", "Zn", "O", "Zn", "O", "Zn", "O", "Zn", "O", "Zn", "O", "Zn", "O", "Zn", "O", "Zn", "Zn", "Zn", "O", "O", "O", "O", "Zn", "O", "Zn", "Zn", "O", "Zn", "O", "Zn", "O", "O", "Zn", "Zn", "O", "O", "O", "Zn", "Zn", "Ir", "Ir", "Ir", "Ir", "Ir", "Ir", "Ir", "Ir", "Ir", "Ir", "Ir", "Ir", "Ir", "Ir", "Ir", "Ir", "Ir", "Ir", "Ir", "Ir", "Ir", "Ir", "Ir", "Ir", "Ir", "Ir", "Ir", "Ir", "Ir", "Ir", "Ir", "Ir"], "cartesian_positions_angstrom": [[-0.01, 2.09, -14.722], [-1.565, 7.337, -14.718], [-0.691, 4.646, -14.689], [-5.638, 4.671, -14.686], [1.707, 4.007, -13.572], [-3.236, 3.947, -13.548], [-3.997, 6.523, -13.528], [0.786, 6.562, -13.511], [-1.706, 5.817, -12.639], [0.018, 0.672, -12.496], [-0.914, 3.261, -12.428], [-2.411, 8.431, -12.423], [1.454, 2.567, -11.558], [1.694, 5.449, -10.445], [-4.919, 5.35, -10.37], [-1.716, 8.577, -10.388], [-1.58, 3.249, -10.32], [-1.572, 5.242, -10.229], [1.618, 3.452, -9.836], [-0.047, 7.886, -9.544], [0.066, 5.919, -9.387], [-3.257, 5.853, -9.363], [0.0, 0.668, -9.22], [-3.147, 7.824, -9.254], [-0.111, 2.615, -9.188], [-3.254, 3.227, -7.595], [0.036, 5.275, -7.508], [-3.256, 5.207, -7.48], [-3.246, 10.426, -7.406], [-3.213, 8.452, -7.41], [-0.025, 3.299, -7.382], [-1.617, 5.845, -6.572], [-4.845, 5.857, -6.523], [1.614, 5.886, -6.514], [-1.672, 2.638, -6.536], [-4.866, 7.834, -6.518], [-1.572, 7.822, -6.535], [-1.617, 5.24, -4.682], [-1.63, 3.26, -4.671], [-4.856, 5.226, -4.655], [-1.612, 8.47, -4.68], [1.616, 5.232, -4.657], [1.62, 3.255, -4.66], [-3.239, 2.62, -3.74], [0.0, 5.866, -3.74], [-3.239, 7.846, -3.74], [-3.239, 5.866, -3.74], [0.0, 2.62, -3.74], [0.0, 0.64, -3.74], [0.0, 5.233, -1.87], [0.0, 3.253, -1.87], [-3.239, 5.233, -1.87], [-3.239, 3.253, -1.87], [0.0, 0.008, -1.87], [-3.239, 8.479, -1.87], [-1.619, 2.62, -0.935], [1.619, 5.866, -0.935], [-1.619, 7.846, -0.935], [-1.619, 5.866, -0.935], [1.619, 2.62, -0.935], [-4.858, 5.866, -0.935], [1.619, 5.233, 0.935], [1.619, 3.253, 0.935], [-1.619, 5.233, 0.935], [-1.619, 3.253, 0.935], [-4.858, 5.233, 0.935], [-1.619, 8.479, 0.935], [0.0, 2.62, 1.87], [0.0, 0.64, 1.87], [-3.239, 2.62, 1.87], [0.0, 5.866, 1.87], [-3.239, 7.846, 1.87], [-3.239, 5.866, 1.87], [0.0, 0.008, 3.74], [-3.239, 8.479, 3.74], [0.0, 5.233, 3.74], [0.0, 3.253, 3.74], [-3.239, 5.233, 3.74], [-3.239, 3.253, 3.74], [1.621, 2.622, 4.667], [-4.859, 5.87, 4.656], [-1.616, 2.617, 4.67], [1.613, 5.863, 4.676], [-1.624, 7.836, 4.657], [-1.612, 5.856, 4.676], [-4.861, 5.232, 6.521], [-1.592, 5.212, 6.543], [1.6, 5.234, 6.549], [-1.634, 8.478, 6.516], [1.633, 3.257, 6.53], [-1.61, 3.232, 6.549], [-3.222, 5.861, 7.409], [-0.028, 7.818, 7.413], [-0.011, 0.646, 7.436], [0.036, 2.617, 7.465], [-3.237, 7.83, 7.475], [-0.001, 5.842, 7.551], [-3.172, 10.422, 9.29], [-3.282, 3.274, 9.265], [-3.272, 5.272, 9.291], [0.055, 3.272, 9.334], [-3.231, 8.47, 9.333], [-0.026, 5.225, 9.459], [-1.642, 2.636, 10.052], [-4.855, 5.895, 10.132], [-1.68, 5.974, 10.248], [1.684, 5.876, 10.257], [-1.577, 8.016, 10.375], [-4.864, 7.798, 10.425], [-0.916, 0.818, 12.202], [-2.371, 6.006, 12.209], [-3.282, 8.632, 12.306], [-1.555, 3.455, 12.4], [0.756, 2.684, 13.175], [-0.866, 7.973, 13.162], [-4.998, 5.331, 13.269], [-0.056, 5.332, 13.277], [-3.358, 7.174, 14.42], [2.273, 4.596, 14.404], [-2.647, 4.618, 14.413], [-1.774, 1.973, 14.463], [-0.918, 6.524, 15.55], [-1.725, 9.122, 15.568], [0.704, 1.294, 15.563], [-0.09, 3.891, 15.582], [-2.54, 3.18, 16.71], [-3.352, 5.802, 16.707], [-4.158, 8.425, 16.707], [1.512, 5.782, 16.715], [-0.933, 5.102, 17.829], [-1.758, 7.695, 17.843], [-5.779, 5.088, 17.851], [-0.155, 2.476, 17.862], [0.678, 7.0, 19.004], [-3.366, 4.373, 19.014], [-4.17, 6.998, 18.996], [1.479, 4.36, 19.02], [-0.946, 3.682, 20.137], [-1.756, 6.271, 20.151], [-2.584, 8.894, 20.126], [-0.129, 1.046, 20.147]]}}, {"contact_face": "(100)", "contact_strains_percent": [1.5, -3.3], "area_angstrom2": 50.8, "formula": "Ir49O48Zn48", "electron_barrier_eV": 0.54, "hole_barrier_eV": 1.96, "interface_energy_J_per_m2": 2.5, "k_mesh": [4, 4, 1], "largest_force_eV_per_angstrom": 0.104, "relaxation_settled": true, "thickest_mixed_layer_angstrom": 0.0, "contact_atoms": 49, "contact_atoms_over_3.6_angstrom_from_the_semiconductors": 35, "structure_from_the_learned_potential": {"lattice_angstrom": [[3.239, 5.226, 0.0], [-6.478, 5.226, 0.0], [2.779, -1.858, 36.367]], "species": ["Ir", "Ir", "Ir", "Ir", "Ir", "Ir", "Ir", "Ir", "Ir", "Ir", "Ir", "Ir", "Ir", "Ir", "Zn", "Zn", "O", "O", "O", "Zn", "Zn", "Zn", "O", "O", "Zn", "O", "O", "O", "Zn", "Zn", "O", "Zn", "O", "O", "O", "Zn", "Zn", "Zn", "Zn", "O", "Zn", "O", "Zn", "O", "Zn", "O", "Zn", "O", "Zn", "O", "Zn", "O", "Zn", "O", "Zn", "O", "Zn", "O", "Zn", "O", "Zn", "O", "Zn", "O", "Zn", "O", "Zn", "O", "Zn", "O", "Zn", "O", "Zn", "O", "Zn", "O", "Zn", "O", "Zn", "O", "Zn", "O", "Zn", "O", "Zn", "O", "Zn", "Zn", "Zn", "O", "O", "O", "Zn", "O", "Zn", "Zn", "O", "O", "Zn", "O", "O", "O", "Zn", "Zn", "Zn", "O", "O", "O", "Zn", "Zn", "Ir", "Ir", "Ir", "Ir", "Ir", "Ir", "Ir", "Ir", "Ir", "Ir", "Ir", "Ir", "Ir", "Ir", "Ir", "Ir", "Ir", "Ir", "Ir", "Ir", "Ir", "Ir", "Ir", "Ir", "Ir", "Ir", "Ir", "Ir", "Ir", "Ir", "Ir", "Ir", "Ir", "Ir", "Ir"], "cartesian_positions_angstrom": [[-1.277, 4.919, -14.336], [1.077, 6.458, -14.313], [0.127, 2.695, -14.29], [-3.566, 3.45, -14.284], [-2.675, 7.192, -14.284], [2.485, 4.188, -14.275], [-4.964, 5.695, -14.265], [0.595, 4.597, -12.523], [-0.822, 6.744, -12.483], [-3.095, 5.326, -12.47], [-0.355, 0.808, -12.438], [-1.732, 3.048, -12.361], [-2.142, 9.01, -12.344], [-4.567, 7.53, -12.274], [-1.558, 5.322, -10.346], [-4.819, 5.482, -10.334], [1.66, 3.108, -10.302], [-1.626, 3.28, -10.287], [-1.698, 8.657, -10.289], [1.66, 5.225, -10.26], [-0.057, 7.857, -9.445], [-0.016, 2.605, -9.358], [0.037, 5.867, -9.301], [-3.177, 5.885, -9.283], [-3.184, 7.852, -9.291], [0.006, 0.633, -9.273], [-3.257, 3.222, -7.544], [-0.002, 3.248, -7.503], [-3.236, 5.202, -7.447], [0.001, 5.231, -7.436], [-3.24, 8.478, -7.449], [-3.229, 10.453, -7.41], [-1.62, 5.85, -6.525], [-4.842, 5.861, -6.522], [1.619, 5.867, -6.524], [-1.637, 2.622, -6.566], [-4.87, 7.84, -6.534], [-1.608, 7.829, -6.536], [-1.62, 5.223, -4.654], [-1.621, 3.242, -4.692], [-4.857, 5.228, -4.654], [-1.617, 8.473, -4.678], [1.619, 5.233, -4.656], [1.617, 3.252, -4.674], [-3.239, 2.62, -3.74], [0.0, 5.866, -3.74], [-3.239, 7.846, -3.74], [-3.239, 5.866, -3.74], [0.0, 2.62, -3.74], [0.0, 0.64, -3.74], [0.0, 5.233, -1.87], [0.0, 3.253, -1.87], [-3.239, 5.233, -1.87], [-3.239, 3.253, -1.87], [0.0, 0.008, -1.87], [-3.239, 8.479, -1.87], [-1.619, 2.62, -0.935], [1.619, 5.866, -0.935], [-1.619, 7.846, -0.935], [-1.619, 5.866, -0.935], [1.619, 2.62, -0.935], [-4.858, 5.866, -0.935], [1.619, 5.233, 0.935], [1.619, 3.253, 0.935], [-1.619, 5.233, 0.935], [-1.619, 3.253, 0.935], [-4.858, 5.233, 0.935], [-1.619, 8.479, 0.935], [0.0, 2.62, 1.87], [0.0, 0.64, 1.87], [-3.239, 2.62, 1.87], [0.0, 5.866, 1.87], [-3.239, 7.846, 1.87], [-3.239, 5.866, 1.87], [0.0, 0.008, 3.74], [-3.239, 8.479, 3.74], [0.0, 5.233, 3.74], [0.0, 3.253, 3.74], [-3.239, 5.233, 3.74], [-3.239, 3.253, 3.74], [1.621, 2.617, 4.655], [-4.856, 5.862, 4.677], [-1.62, 2.622, 4.657], [1.617, 5.866, 4.673], [-1.619, 7.838, 4.655], [-1.622, 5.857, 4.692], [-4.846, 5.221, 6.536], [1.608, 5.232, 6.534], [-1.637, 5.24, 6.566], [-1.617, 3.259, 6.523], [1.639, 3.254, 6.522], [-1.617, 8.468, 6.524], [0.013, 2.622, 7.411], [-0.0, 0.647, 7.448], [0.004, 7.851, 7.437], [-3.232, 7.821, 7.448], [-0.002, 5.867, 7.504], [-3.256, 5.841, 7.545], [-6.419, 5.25, 9.29], [0.01, 3.255, 9.273], [-3.171, 8.508, 9.281], [-3.195, 3.264, 9.3], [-0.016, 5.227, 9.358], [-3.294, 5.253, 9.447], [-1.573, 2.621, 10.26], [-1.623, 5.905, 10.287], [-4.935, 6.057, 10.287], [1.664, 5.728, 10.302], [1.666, 2.881, 10.33], [-1.551, 7.947, 10.344], [1.912, 4.927, 12.267], [-5.371, 6.407, 12.339], [-1.725, 5.671, 12.357], [-0.352, 3.428, 12.436], [-3.089, 7.946, 12.468], [-4.056, 4.138, 12.48], [0.601, 7.22, 12.522], [1.518, 3.09, 14.258], [-0.75, 1.583, 14.276], [-3.562, 6.071, 14.284], [-2.671, 9.814, 14.279], [0.132, 5.316, 14.287], [-2.157, 3.854, 14.308], [-1.273, 7.537, 14.334], [-0.331, 3.442, 16.246], [-1.718, 5.692, 16.232], [-3.118, 7.934, 16.249], [1.977, 4.947, 16.22], [0.599, 7.184, 16.245], [-4.042, 4.192, 16.226], [-5.414, 6.433, 16.236], [0.121, 5.307, 18.18], [-1.259, 7.552, 18.187], [-2.656, 9.789, 18.182], [-0.792, 1.579, 18.185], [-2.193, 3.815, 18.176], [-3.573, 6.055, 18.183], [1.514, 3.075, 18.18], [0.598, 7.178, 20.128], [-4.033, 4.19, 20.116], [-5.42, 6.44, 20.134], [-0.343, 3.457, 20.112], [-1.728, 5.692, 20.146], [-3.102, 7.932, 20.117], [1.975, 4.94, 20.136]]}, "structure_relaxed_in_r2scan": {"lattice_angstrom": [[3.239, 5.226, 0.0], [-6.478, 5.226, 0.0], [2.778, -1.847, 36.352]], "species": ["Ir", "Ir", "Ir", "Ir", "Ir", "Ir", "Ir", "Ir", "Ir", "Ir", "Ir", "Ir", "Ir", "Ir", "Zn", "Zn", "O", "O", "O", "Zn", "Zn", "Zn", "O", "O", "Zn", "O", "O", "O", "Zn", "Zn", "O", "Zn", "O", "O", "O", "Zn", "Zn", "Zn", "Zn", "O", "Zn", "O", "Zn", "O", "Zn", "O", "Zn", "O", "Zn", "O", "Zn", "O", "Zn", "O", "Zn", "O", "Zn", "O", "Zn", "O", "Zn", "O", "Zn", "O", "Zn", "O", "Zn", "O", "Zn", "O", "Zn", "O", "Zn", "O", "Zn", "O", "Zn", "O", "Zn", "O", "Zn", "O", "Zn", "O", "Zn", "O", "Zn", "Zn", "Zn", "O", "O", "O", "Zn", "O", "Zn", "Zn", "O", "O", "Zn", "O", "O", "O", "Zn", "Zn", "Zn", "O", "O", "O", "Zn", "Zn", "Ir", "Ir", "Ir", "Ir", "Ir", "Ir", "Ir", "Ir", "Ir", "Ir", "Ir", "Ir", "Ir", "Ir", "Ir", "Ir", "Ir", "Ir", "Ir", "Ir", "Ir", "Ir", "Ir", "Ir", "Ir", "Ir", "Ir", "Ir", "Ir", "Ir", "Ir", "Ir", "Ir", "Ir", "Ir"], "cartesian_positions_angstrom": [[-1.274, 4.916, -14.31], [1.075, 6.435, -14.282], [0.122, 2.687, -14.302], [-3.57, 3.437, -14.29], [-2.662, 7.187, -14.287], [2.458, 4.18, -14.269], [-4.965, 5.686, -14.256], [0.581, 4.573, -12.501], [-0.811, 6.768, -12.486], [-3.099, 5.305, -12.484], [-0.343, 0.822, -12.449], [-1.732, 3.049, -12.344], [-2.159, 9.006, -12.336], [-4.535, 7.531, -12.303], [-1.552, 5.346, -10.356], [-4.813, 5.513, -10.352], [1.647, 3.137, -10.317], [-1.629, 3.3, -10.267], [-1.705, 8.687, -10.277], [1.685, 5.266, -10.268], [-0.068, 7.866, -9.471], [-0.016, 2.618, -9.374], [0.046, 5.883, -9.297], [-3.171, 5.908, -9.278], [-3.198, 7.87, -9.315], [0.023, 0.655, -9.252], [-3.26, 3.226, -7.543], [-0.001, 3.256, -7.497], [-3.235, 5.204, -7.464], [0.003, 5.239, -7.452], [-3.243, 8.481, -7.447], [-3.225, 10.455, -7.417], [-1.62, 5.851, -6.52], [-4.838, 5.863, -6.513], [1.62, 5.87, -6.516], [-1.637, 2.623, -6.58], [-4.871, 7.838, -6.543], [-1.611, 7.828, -6.549], [-1.619, 5.222, -4.663], [-1.622, 3.242, -4.689], [-4.856, 5.225, -4.66], [-1.617, 8.471, -4.675], [1.618, 5.232, -4.664], [1.617, 3.251, -4.668], [-3.239, 2.62, -3.74], [0.0, 5.866, -3.74], [-3.239, 7.846, -3.74], [-3.239, 5.866, -3.74], [0.0, 2.62, -3.74], [0.0, 0.64, -3.74], [0.0, 5.233, -1.87], [0.0, 3.253, -1.87], [-3.239, 5.233, -1.87], [-3.239, 3.253, -1.87], [0.0, 0.008, -1.87], [-3.239, 8.479, -1.87], [-1.619, 2.62, -0.935], [1.619, 5.866, -0.935], [-1.619, 7.846, -0.935], [-1.619, 5.866, -0.935], [1.619, 2.62, -0.935], [-4.858, 5.866, -0.935], [1.619, 5.233, 0.935], [1.619, 3.253, 0.935], [-1.619, 5.233, 0.935], [-1.619, 3.253, 0.935], [-4.858, 5.233, 0.935], [-1.619, 8.479, 0.935], [0.0, 2.62, 1.87], [0.0, 0.64, 1.87], [-3.239, 2.62, 1.87], [0.0, 5.866, 1.87], [-3.239, 7.846, 1.87], [-3.239, 5.866, 1.87], [0.0, 0.008, 3.74], [-3.239, 8.479, 3.74], [0.0, 5.233, 3.74], [0.0, 3.253, 3.74], [-3.239, 5.233, 3.74], [-3.239, 3.253, 3.74], [1.621, 2.613, 4.66], [-4.856, 5.859, 4.674], [-1.62, 2.619, 4.665], [1.617, 5.864, 4.668], [-1.619, 7.834, 4.662], [-1.622, 5.854, 4.689], [-4.848, 5.213, 6.545], [1.608, 5.226, 6.542], [-1.636, 5.234, 6.579], [-1.618, 3.256, 6.518], [1.64, 3.25, 6.513], [-1.617, 8.462, 6.518], [0.014, 2.616, 7.418], [-0.001, 0.642, 7.443], [0.003, 7.849, 7.454], [-3.233, 7.814, 7.459], [0.0, 5.865, 7.497], [-3.26, 5.835, 7.542], [-6.428, 5.25, 9.307], [0.024, 3.257, 9.258], [-3.167, 8.513, 9.273], [-3.194, 3.262, 9.3], [-0.016, 5.221, 9.372], [-3.306, 5.246, 9.469], [-1.554, 2.635, 10.272], [-1.629, 5.901, 10.264], [-4.942, 6.058, 10.286], [1.656, 5.733, 10.304], [1.674, 2.893, 10.346], [-1.553, 7.95, 10.36], [1.944, 4.944, 12.295], [-5.394, 6.423, 12.341], [-1.721, 5.7, 12.347], [-0.347, 3.458, 12.449], [-3.103, 7.942, 12.485], [-4.043, 4.176, 12.479], [0.587, 7.208, 12.512], [1.508, 3.083, 14.257], [-0.781, 1.582, 14.279], [-3.565, 6.066, 14.296], [-2.655, 9.819, 14.279], [0.13, 5.318, 14.297], [-2.165, 3.841, 14.29], [-1.28, 7.544, 14.306], [-0.33, 3.448, 16.246], [-1.72, 5.694, 16.222], [-3.111, 7.946, 16.238], [1.978, 4.949, 16.226], [0.602, 7.197, 16.248], [-4.043, 4.195, 16.241], [-5.42, 6.444, 16.24], [0.123, 5.324, 18.171], [-1.245, 7.565, 18.18], [-2.657, 9.8, 18.171], [-0.784, 1.591, 18.19], [-2.191, 3.825, 18.179], [-3.569, 6.072, 18.177], [1.525, 3.086, 18.173], [0.59, 7.185, 20.124], [-4.031, 4.196, 20.114], [-5.429, 6.44, 20.13], [-0.331, 3.47, 20.11], [-1.732, 5.692, 20.118], [-3.095, 7.945, 20.101], [1.975, 4.942, 20.117]]}}, {"contact_face": "(111)", "contact_strains_percent": [3.2, -3.9], "area_angstrom2": 50.8, "formula": "Ir48O48Zn48", "electron_barrier_eV": 0.36, "hole_barrier_eV": 2.14, "interface_energy_J_per_m2": 2.38, "k_mesh": [6, 4, 1], "largest_force_eV_per_angstrom": 0.018, "relaxation_settled": true, "thickest_mixed_layer_angstrom": 0.0, "contact_atoms": 48, "contact_atoms_over_3.6_angstrom_from_the_semiconductors": 32, "structure_from_the_learned_potential": {"lattice_angstrom": [[0.0, 5.226, 0.0], [-9.716, 0.0, 0.0], [1.667, 0.012, 36.103]], "species": ["Ir", "Ir", "Ir", "Ir", "Ir", "Ir", "Ir", "Ir", "Ir", "Ir", "Ir", "Ir", "Ir", "Ir", "Ir", "Ir", "O", "O", "O", "Zn", "Zn", "Zn", "Zn", "O", "Zn", "Zn", "O", "O", "O", "Zn", "O", "O", "Zn", "Zn", "Zn", "Zn", "O", "O", "O", "Zn", "Zn", "O", "Zn", "O", "Zn", "O", "Zn", "O", "Zn", "O", "Zn", "O", "Zn", "O", "Zn", "O", "Zn", "O", "Zn", "O", "Zn", "O", "Zn", "O", "Zn", "O", "Zn", "O", "Zn", "O", "Zn", "O", "Zn", "O", "Zn", "O", "Zn", "O", "Zn", "O", "Zn", "O", "Zn", "O", "Zn", "O", "Zn", "O", "Zn", "O", "O", "O", "Zn", "Zn", "Zn", "Zn", "O", "O", "Zn", "O", "O", "O", "Zn", "Zn", "O", "Zn", "Zn", "Zn", "Zn", "O", "O", "O", "Ir", "Ir", "Ir", "Ir", "Ir", "Ir", "Ir", "Ir", "Ir", "Ir", "Ir", "Ir", "Ir", "Ir", "Ir", "Ir", "Ir", "Ir", "Ir", "Ir", "Ir", "Ir", "Ir", "Ir", "Ir", "Ir", "Ir", "Ir", "Ir", "Ir", "Ir", "Ir"], "cartesian_positions_angstrom": [[-0.806, 1.063, -14.766], [-0.808, 3.675, -14.76], [-8.068, 2.356, -14.742], [-8.07, 4.968, -14.705], [-5.612, 1.092, -14.718], [-3.194, 4.97, -14.729], [-3.276, 2.389, -14.692], [-5.71, 3.681, -14.662], [-4.768, 5.033, -12.621], [-9.674, 2.352, -12.613], [-7.217, 1.048, -12.572], [-2.389, 1.048, -12.579], [-9.713, 4.999, -12.556], [-2.328, 3.64, -12.446], [-7.37, 3.64, -12.415], [-4.887, 2.431, -12.33], [-1.763, 3.345, -10.309], [-4.859, 3.086, -10.298], [-7.956, 3.37, -10.297], [-8.115, 0.14, -10.282], [-1.612, 0.11, -10.263], [-4.87, 5.162, -10.132], [-9.718, 2.716, -9.556], [-9.721, 0.737, -9.314], [-3.244, 2.56, -9.301], [-6.474, 2.572, -9.294], [-6.483, 0.604, -9.254], [-3.244, 0.593, -9.255], [-9.717, 3.262, -7.607], [-9.717, 5.239, -7.47], [-3.243, 3.222, -7.457], [-6.474, 3.228, -7.452], [-6.494, 5.201, -7.384], [-3.228, 5.196, -7.385], [-8.142, 2.624, -6.569], [-1.576, 2.622, -6.571], [-4.86, 0.616, -6.509], [-1.602, 0.64, -6.524], [-8.119, 0.643, -6.522], [-4.858, 2.592, -6.512], [-4.858, -0.003, -4.639], [-4.858, 3.247, -4.662], [-1.616, 0.002, -4.656], [-1.614, 3.245, -4.696], [-8.1, 0.003, -4.655], [-8.102, 3.246, -4.694], [-6.478, 2.62, -3.74], [-6.478, 0.64, -3.74], [-3.239, 2.62, -3.74], [-3.239, 0.64, -3.74], [0.0, 2.62, -3.74], [0.0, 0.64, -3.74], [-3.239, 0.008, -1.87], [-3.239, 3.253, -1.87], [0.0, 0.008, -1.87], [0.0, 3.253, -1.87], [-6.478, 0.008, -1.87], [-6.478, 3.253, -1.87], [-4.858, 2.62, -0.935], [-4.858, 0.64, -0.935], [-1.619, 2.62, -0.935], [-1.619, 0.64, -0.935], [-8.097, 2.62, -0.935], [-8.097, 0.64, -0.935], [-1.619, 0.008, 0.935], [-1.619, 3.253, 0.935], [-8.097, 0.008, 0.935], [-8.097, 3.253, 0.935], [-4.858, 0.008, 0.935], [-4.858, 3.253, 0.935], [-3.239, 2.62, 1.87], [-3.239, 0.64, 1.87], [0.0, 2.62, 1.87], [0.0, 0.64, 1.87], [-6.478, 2.62, 1.87], [-6.478, 0.64, 1.87], [0.0, 0.008, 3.74], [0.0, 3.253, 3.74], [-6.478, 0.008, 3.74], [-6.478, 3.253, 3.74], [-3.239, 0.008, 3.74], [-3.239, 3.253, 3.74], [-1.616, 2.618, 4.656], [-1.614, 0.635, 4.694], [-8.1, 2.617, 4.657], [-8.102, 0.634, 4.695], [-4.858, 2.612, 4.641], [-4.858, 0.636, 4.661], [-4.859, 5.211, 6.513], [-1.597, 3.261, 6.522], [-8.115, 3.259, 6.524], [-4.856, 3.235, 6.509], [-1.574, 5.243, 6.57], [-8.141, 5.241, 6.572], [-6.489, 2.591, 7.386], [-3.222, 2.596, 7.386], [-3.242, 0.622, 7.452], [-6.474, 0.617, 7.456], [-9.715, 2.634, 7.471], [-9.716, 0.656, 7.608], [-6.472, 3.217, 9.253], [-3.234, 3.227, 9.253], [-3.242, 5.195, 9.295], [-6.472, 5.185, 9.3], [-9.712, 3.36, 9.312], [-9.716, 0.114, 9.555], [-4.848, 2.564, 10.135], [-8.106, 2.736, 10.261], [-1.602, 2.765, 10.282], [-1.761, 0.769, 10.298], [-7.953, 0.744, 10.308], [-4.858, 0.483, 10.299], [-4.832, 5.052, 12.327], [-2.344, 1.034, 12.415], [-7.385, 1.036, 12.442], [-0.002, 2.396, 12.553], [-7.323, 3.668, 12.576], [-2.49, 3.669, 12.572], [-0.039, 4.974, 12.612], [-4.939, 2.427, 12.618], [-3.999, 1.078, 14.658], [-6.434, 5.012, 14.687], [-4.099, 3.714, 14.714], [-6.515, 2.366, 14.727], [-1.637, 2.365, 14.705], [-1.642, 4.98, 14.74], [-8.901, 1.073, 14.758], [-8.902, 3.687, 14.764], [-8.091, 2.377, 16.954], [-8.054, 4.992, 16.924], [-5.638, 1.08, 16.93], [-3.23, 2.371, 16.901], [-5.654, 3.695, 16.933], [-3.226, 4.988, 16.935], [-0.794, 1.07, 16.92], [-0.81, 3.681, 16.914], [-7.235, 1.07, 19.186], [-7.249, 3.686, 19.181], [-4.814, 4.986, 19.198], [-2.39, 1.084, 19.165], [-4.818, 2.376, 19.165], [-2.407, 3.695, 19.171], [-9.669, 4.991, 19.147], [-9.707, 2.38, 19.176]]}, "structure_relaxed_in_r2scan": {"lattice_angstrom": [[0.0, 5.226, 0.0], [-9.716, 0.0, 0.0], [1.739, -0.009, 36.076]], "species": ["Ir", "Ir", "Ir", "Ir", "Ir", "Ir", "Ir", "Ir", "Ir", "Ir", "Ir", "Ir", "Ir", "Ir", "Ir", "Ir", "O", "O", "O", "Zn", "Zn", "Zn", "Zn", "O", "Zn", "Zn", "O", "O", "O", "Zn", "O", "O", "Zn", "Zn", "Zn", "Zn", "O", "O", "O", "Zn", "Zn", "O", "Zn", "O", "Zn", "O", "Zn", "O", "Zn", "O", "Zn", "O", "Zn", "O", "Zn", "O", "Zn", "O", "Zn", "O", "Zn", "O", "Zn", "O", "Zn", "O", "Zn", "O", "Zn", "O", "Zn", "O", "Zn", "O", "Zn", "O", "Zn", "O", "Zn", "O", "Zn", "O", "Zn", "O", "Zn", "O", "Zn", "O", "Zn", "O", "O", "O", "Zn", "Zn", "Zn", "Zn", "O", "O", "Zn", "O", "O", "O", "Zn", "Zn", "O", "Zn", "Zn", "Zn", "Zn", "O", "O", "O", "Ir", "Ir", "Ir", "Ir", "Ir", "Ir", "Ir", "Ir", "Ir", "Ir", "Ir", "Ir", "Ir", "Ir", "Ir", "Ir", "Ir", "Ir", "Ir", "Ir", "Ir", "Ir", "Ir", "Ir", "Ir", "Ir", "Ir", "Ir", "Ir", "Ir", "Ir", "Ir"], "cartesian_positions_angstrom": [[-0.849, 1.107, -14.749], [-0.827, 3.721, -14.732], [-8.098, 2.414, -14.713], [-8.107, 5.023, -14.708], [-5.671, 1.137, -14.712], [-3.241, 5.016, -14.711], [-3.276, 2.422, -14.683], [-5.705, 3.733, -14.65], [-4.814, 5.096, -12.603], [-9.696, 2.409, -12.6], [-7.244, 1.089, -12.558], [-2.413, 1.091, -12.56], [-9.699, 5.047, -12.549], [-2.342, 3.683, -12.464], [-7.346, 3.681, -12.447], [-4.849, 2.487, -12.368], [-1.744, 3.388, -10.3], [-4.85, 3.082, -10.303], [-7.955, 3.386, -10.285], [-8.114, 0.148, -10.286], [-1.599, 0.146, -10.275], [-4.86, 5.149, -10.114], [-9.71, 2.746, -9.548], [-9.713, 0.769, -9.3], [-3.226, 2.571, -9.33], [-6.473, 2.568, -9.325], [-6.48, 0.604, -9.249], [-3.234, 0.607, -9.247], [-9.713, 3.278, -7.592], [-9.714, 5.257, -7.478], [-3.241, 3.226, -7.462], [-6.467, 3.225, -7.46], [-6.492, 5.198, -7.395], [-3.22, 5.2, -7.395], [-8.131, 2.627, -6.579], [-1.579, 2.627, -6.578], [-4.856, 0.616, -6.508], [-1.6, 0.648, -6.516], [-8.112, 0.647, -6.516], [-4.854, 2.591, -6.525], [-4.858, -0.005, -4.646], [-4.858, 3.245, -4.663], [-1.616, 0.002, -4.66], [-1.614, 3.246, -4.693], [-8.1, 0.002, -4.66], [-8.102, 3.246, -4.693], [-6.478, 2.62, -3.74], [-6.478, 0.64, -3.74], [-3.239, 2.62, -3.74], [-3.239, 0.64, -3.74], [0.0, 2.62, -3.74], [0.0, 0.64, -3.74], [-3.239, 0.008, -1.87], [-3.239, 3.253, -1.87], [0.0, 0.008, -1.87], [0.0, 3.253, -1.87], [-6.478, 0.008, -1.87], [-6.478, 3.253, -1.87], [-4.858, 2.62, -0.935], [-4.858, 0.64, -0.935], [-1.619, 2.62, -0.935], [-1.619, 0.64, -0.935], [-8.097, 2.62, -0.935], [-8.097, 0.64, -0.935], [-1.619, 0.008, 0.935], [-1.619, 3.253, 0.935], [-8.097, 0.008, 0.935], [-8.097, 3.253, 0.935], [-4.858, 0.008, 0.935], [-4.858, 3.253, 0.935], [-3.239, 2.62, 1.87], [-3.239, 0.64, 1.87], [0.0, 2.62, 1.87], [0.0, 0.64, 1.87], [-6.478, 2.62, 1.87], [-6.478, 0.64, 1.87], [0.0, 0.008, 3.74], [0.0, 3.253, 3.74], [-6.478, 0.008, 3.74], [-6.478, 3.253, 3.74], [-3.239, 0.008, 3.74], [-3.239, 3.253, 3.74], [-1.616, 2.614, 4.66], [-1.615, 0.633, 4.693], [-8.1, 2.615, 4.66], [-8.102, 0.633, 4.693], [-4.858, 2.607, 4.647], [-4.859, 0.631, 4.664], [-4.864, 5.202, 6.525], [-1.605, 3.259, 6.517], [-8.118, 3.259, 6.517], [-4.861, 3.227, 6.508], [-1.586, 5.238, 6.579], [-8.138, 5.238, 6.578], [-6.497, 2.585, 7.396], [-3.225, 2.584, 7.396], [-3.25, 0.61, 7.461], [-6.476, 0.611, 7.463], [-9.72, 2.642, 7.478], [-9.72, 0.663, 7.593], [-6.483, 3.216, 9.248], [-3.238, 3.213, 9.25], [-3.246, 5.178, 9.326], [-6.493, 5.181, 9.33], [-9.721, 3.378, 9.3], [-9.726, 0.13, 9.548], [-4.858, 2.534, 10.116], [-8.119, 2.755, 10.275], [-1.604, 2.756, 10.288], [-1.764, 0.769, 10.286], [-7.974, 0.771, 10.3], [-4.869, 0.466, 10.304], [-4.872, 5.092, 12.368], [-2.376, 1.06, 12.448], [-7.38, 1.062, 12.465], [-0.023, 2.426, 12.551], [-7.309, 3.696, 12.561], [-2.479, 3.694, 12.56], [-0.026, 5.013, 12.601], [-4.909, 2.474, 12.605], [-4.018, 1.111, 14.651], [-6.446, 5.027, 14.684], [-4.052, 3.741, 14.713], [-6.482, 2.394, 14.712], [-1.615, 2.402, 14.709], [-1.624, 5.018, 14.715], [-8.896, 1.1, 14.733], [-8.873, 3.711, 14.75], [-8.05, 2.405, 16.939], [-8.038, 5.014, 16.933], [-5.616, 1.109, 16.92], [-3.194, 2.403, 16.915], [-5.613, 3.722, 16.942], [-3.192, 5.017, 16.926], [-0.769, 1.102, 16.919], [-0.765, 3.714, 16.925], [-7.22, 1.102, 19.152], [-7.216, 3.715, 19.158], [-4.791, 5.016, 19.163], [-2.371, 1.109, 19.136], [-4.792, 2.404, 19.151], [-2.368, 3.721, 19.157], [-9.65, 5.017, 19.139], [-9.663, 2.401, 19.145]]}}], "notes_on_the_results": {"notes": ["at electron barriers under 0.37 eV the Fermi level is inside r²SCAN's own conduction band, whose electrons may hold the barrier up"]}, "run_times": ["structure search with the learned potential PET-MAD, 4 runs (141 to 196 atoms): 638 to 858 s each on 16 vCPUs (AMD EPYC, Intel Xeon).", "r²SCAN relaxation in our DFT code, 3 runs (141 to 145 atoms): 161 to 492 s each on 16 vCPUs (AMD EPYC).", "r²SCAN single point in our DFT code (141 atoms): 704 s on 16 vCPUs (AMD EPYC).", "r²SCAN single point in our DFT code, 2 runs (144 to 145 atoms): 346 to 425 s each on 16 vCPUs (Intel Xeon)."]}